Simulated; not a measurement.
{"formula": "TeCl4", "space_group": "C2/c", "property": "relaxed structure and ground state", "method": {"name": "vdW-DF-cx", "program": "VASP 6.6.1", "in_general": "The crystal is relaxed with density functional theory in VASP, a plane-wave PAW code, using vdW-DF-cx, a nonlocal van der Waals functional, with spin. DFT starts from a learned potential's guess (PET-MAD or PET-OMat) where that lies near the starting structure, and from the starting structure too where the guess goes far. A few collinear magnetic orders are tried wherever a moment survives, and the relaxation keeps the starting symmetry unless such an order lowers it. All this is at 0 K, for perfectly ordered crystals, without zero-point energy, spin–orbit coupling or a Hubbard U. VASP gives the energies, forces and stresses, and our own optimiser moves the atoms and the cell, with the stress corrected for the finite cutoff."}, "structure": {"cell": {"a": 17.089, "b": 10.636, "c": 15.232, "beta": 116.65}, "sites": [["Te", "8f", 0.001, 0.2335, 0.3906], ["Te", "8f", 0.1405, 0.4806, 0.8196], ["Cl", "8f", 0.0005, 0.4945, 0.8773], ["Cl", "8f", 0.0002, 0.0117, 0.3766], ["Cl", "8f", 0.1119, 0.2435, 0.0605], ["Cl", "8f", 0.1165, 0.2425, 0.5516], ["Cl", "8f", 0.1293, 0.2479, 0.3147], ["Cl", "8f", 0.1302, 0.258, 0.8121], ["Cl", "8f", 0.2431, 0.4939, 0.7552], ["Cl", "8f", 0.2443, 0.4873, 0.9872]], "relaxed_in": "vdW-DF-cx", "starting_structure": "a measured one from the Crystallography Open Database", "before_relaxation": {"space_group": "C2/c", "cell": {"a": 17.076, "b": 10.404, "c": 15.252, "beta": 116.82}, "sites": [["Te", "8f", 0.0026, 0.233, 0.3911], ["Te", "8f", 0.1421, 0.4726, 0.819], ["Cl", "8f", 0.0004, 0.4872, 0.8784], ["Cl", "8f", 0.0009, 0.0115, 0.3774], ["Cl", "8f", 0.1064, 0.2408, 0.0585], ["Cl", "8f", 0.1166, 0.2384, 0.5472], ["Cl", "8f", 0.1334, 0.2482, 0.3156], ["Cl", "8f", 0.1339, 0.2503, 0.8107], ["Cl", "8f", 0.2426, 0.4855, 0.7566], ["Cl", "8f", 0.2451, 0.4745, 0.9826]]}}, "values": {"volume_Å3_per_atom": 30.93, "density_g_per_cm3": 2.89, "formation_energy_eV_per_atom": -0.76, "band_gap_eV": 3.0, "least_direct_gap_eV": 3.06, "magnetic_order": "none"}, "measured": ["Measured at an unlisted temperature: a = 17.076 Å, b = 10.404 Å, c = 15.252 Å and β = 116.82° (Buss and Krebs, Inorganic Chemistry 10, 2795, 1971; COD 4344202). The relaxed volume is 2.3% larger. In the measured cell, the relaxed fractional coordinates put every atom within 0.16 Å of its measured place."], "notes_on_the_results": {"notes": ["Relaxed TeCl₄: space group C2/c, 40 atoms in the primitive cell, 30.93 Å³ per atom, 2.89 g/cm³", "Neighbours: Te1 and Te2 have 6 Cl (3 at 2.36 to 2.37 and 3 at 2.89 to 2.92 Å) [TeCl₃ trigonal pyramid]. Cl1 and Cl5 have 3 Te at 2.89 to 2.92 Å. Cl2, Cl3, Cl4, Cl6, Cl7 and Cl8 have 1 Te at 2.36 to 2.37 Å.", "The strongest bonds, judged by their lengths, form separate Te₄Cl₁₆ groups, and the shortest contact between those is Cl–Cl at 3.71 Å.", "Formation energy: −0.760 eV per atom, from trigonal Te (space group P3_121) and Cl₂ molecules.", "Magnetism: no moments survive from a start with parallel spins.", "Band gap (vdW-DF-cx): 3.00 eV, indirect, from a point near k = (0.68, 0, −0.43) to the zone-boundary point k = (0.5, 0.5, 0). The least direct gap is 3.06 eV, at a point near k = (0.64, 0.42, −0.03). Here k is in the reciprocal axes of the conventional cell."]}, "run_times": {"this_calculation": ["The learned potential PET-MAD, first guess at the structure, which DFT may not use (40 atoms): 17 s on 4 vCPUs (AMD EPYC).", "VASP, vdW-DF-cx single point (40 atoms, 9 k-points, spin-polarised, light settings): 4.5 min on 32 vCPUs (AMD EPYC).", "The learned potential PET-OMat, finite-difference Hessian to precondition DFT's relaxation, 2 runs (40 atoms): 14 to 18 s each on 4 vCPUs (AMD EPYC).", "VASP, vdW-DF-cx relaxation, 2 runs (40 atoms): 12 min (18 k-points, 3 steps) and 52 min (9 k-points, 8 steps) on 32 vCPUs (AMD EPYC).", "VASP, vdW-DF-cx single point with band energies (40 atoms, 15 k-points, bands at 85 k-points): 14 min on 32 vCPUs (AMD EPYC).", "Together these used 44 vCPU-hours."]}}